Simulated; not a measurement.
{"formula": "Tl2PbHg2Se4", "space_group": "C2/m", "property": "orbital make-up of the electronic states", "method": {"name": "r²SCAN+rVV10, with Löwdin's projections of the states", "program": "our DFT code", "known_error": "In our tests on 61 crystals, our DFT code and VASP agreed within 0.05 eV on a centre and 1 point on a share nine times in ten, but another choice of orbitals often changes a share by 10 to 60% of itself, and typically moves a centre by 0.1 eV, or by 0.3 for an early metal's d and 0.7 for a metal's p."}, "notes": ["Our DFT code projects the states on free atoms' orbitals, made orthogonal by Löwdin's method, and our own script averages over energy, so counts and shares are approximate.", "A shell's centre is the mean energy of the middle 80% of its filled states, over all its element's atoms, and its marks are the means around their 10% and 90% points. Its count includes its share of the bonds, so a formally empty shell has one too.", "Energies are from the valence-band top, and states are counted down to −17 eV. A shell may have gaps between its marks, so its centre is a mean and needn't be a level. Weight in a distant band can pull a mark far out, and the centre too.", "The shares of the highest filled and the lowest empty state are means over any states that are degenerate with them. Those within 0.3 eV can differ, since a flatter band nearby can outweigh that state.", "The rest of the states lies in shells that aren't named, such as most elements' outer s, or in no orbital, as between the atoms. At the lowest empty state it is so large that the named shells are a poor description. Most metals' empty p shells aren't projected on, so their neighbours' counts and shares take in part of that weight.", "These states are calculated without spin–orbit coupling, which would split Hg 5d, Pb 6p, Se 4p and Tl 6p.", "The remaining notes are on the crystal's structure and ground state.", "Without spin–orbit coupling, a narrow gap in r²SCAN+rVV10 of a compound of Sb, Te, Hg or Tl can be too wide as well as too narrow."], "values": {"filled_shells": {"Tl 6s": {"electrons_per_atom": 1.9, "centre_eV": -4.78, "lower_mark_eV": -6.2, "upper_mark_eV": -1.4}, "Tl 6p": {"electrons_per_atom": 1.0, "centre_eV": null, "lower_mark_eV": null, "upper_mark_eV": -1.1}, "Pb 6s": {"electrons_per_atom": 2.0, "centre_eV": -7.37, "lower_mark_eV": -9.3, "upper_mark_eV": -1.7}, "Pb 6p": {"electrons_per_atom": 1.7, "centre_eV": null, "lower_mark_eV": null, "upper_mark_eV": -1.5}, "Hg 5d": {"electrons_per_atom": 9.9, "centre_eV": -7.04, "lower_mark_eV": -7.5, "upper_mark_eV": -6.0}, "Se 4p": {"electrons_per_atom": 4.7, "centre_eV": -2.26, "lower_mark_eV": -5.9, "upper_mark_eV": -0.8}}, "shares_within_0.3_eV_of_the_valence_band_top_percent": {"Se 4p": 75, "Pb 6s": 9, "Tl 6s": 7, "Tl 6p": 4, "Hg 5d": 1, "Pb 6p": 1, "the rest": 3}, "shares_within_0.3_eV_of_the_conduction_band_bottom_percent": {"Tl 6p": 31, "Se 4p": 24, "Pb 6p": 5, "Tl 6s": 1, "Hg 5d": 1, "the rest": 38}, "shares_of_the_highest_filled_state_percent": {"Se 4p": 82, "Pb 6s": 9, "Tl 6s": 5, "Hg 5d": 1, "Tl 6p": 1, "the rest": 2}, "shares_of_the_lowest_empty_state_percent": {"Tl 6p": 32, "Se 4p": 15, "Pb 6p": 5, "Hg 5d": 1, "the rest": 47}}, "structure": {"cell": {"a": 16.164, "b": 4.307, "c": 7.875, "beta": 109.71}, "sites": [["Tl", "4i", 0.1218, 0, 0.5513], ["Pb", "2a", 0, 0, 0], ["Hg", "4i", 0.3307, 0, 0.0038], ["Se", "4i", 0.2093, 0, 0.2124], ["Se", "4i", 0.4823, 0, 0.2635]], "relaxed_in": "r²SCAN+rVV10", "starting_structure": "a calculated one from the Alexandria database"}, "ground_state": {"method": "r²SCAN+rVV10", "program": "our DFT code", "energy_above_hull_meV_per_atom": 52, "magnetic_order": "none"}, "notes_on_the_results": {"notes": ["Part of Tl 6p lies far down, among the s bands, which pull its lower mark down to −13.0 eV, and can pull its centre too, which comes out at −4.49 eV, so neither is given as a value.", "Part of Pb 6p lies far down, among the s bands, which pull its lower mark down to −11.9 eV, and can pull its centre too, which comes out at −3.88 eV, so neither is given as a value."]}, "run_times": {"this_property": ["Our DFT code, r²SCAN+rVV10 single point with density of states (9 atoms, 196 k-points, 1,568-point k-mesh for the density of states): 28 s on 16 vCPUs (AMD EPYC)."]}}